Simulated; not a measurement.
{"kind": "a ferroelectric domain wall's energy and its barrier to moving", "material": "LiNbO₃", "phase": "the lithium niobate structure (R3c, on hexagonal axes), whose non-polar parent is R-3c", "condition": "a bulk crystal strained across its polar axis, by +2% in both directions, with c relaxed, as in a film", "wall": "180° wall on (10-10), the X wall", "method": "Plane-wave PAW DFT at 0 K, with no applied field and no zero-point energy, in our DFT code, whose builds are named with the runs below. The main method is r²SCAN+rVV10, on whose forces the structures were relaxed. The periodic cell has 170 sites and two walls, and is 26 Å long. Its first two vectors are the single domain's, and its third was free, under that domain's own stress, so that the energies are enthalpies. The two domains were joined at a plane and relaxed, from 2 starts. The learned potential PET-MAD then relaxed 15 shaken or shifted copies of one wall, and found no other low form that passed our tests. The step is a climbing elastic band of 15 images, on which one wall moves by 1.51 Å to its next like place, everywhere at once. PET-MAD relaxed 2 starting paths, and DFT 1 of them, with steps that the potential proposed. Since the path can have several humps, each method's barrier is its highest single point among the images that lie over 60% of the way up its band, or up the main method's, less any that ties with the top. LDA and HSE06 may have a lower path of their own, or a higher point between two images. All that was done again in r²SCAN and PBEsol, each from its own relaxed crystal. The values in LDA and HSE06 are single points on the main method's structures, stretched to each one's own lattice, which tend to agree better than separate relaxations would. Our DFT code's energies are on a 2×4×1 k-mesh through Γ, where the relaxations had it shifted, at a cutoff of 540 eV (510 in HSE06). Its search for lower electronic states was on for each of those points, which were closed shells, without spin. A real wall moves far more easily, by small nuclei and with the help of heat.", "numerical_checks": "In a few early wurtzites and PbTiO₃, VASP's wall energies and barriers on the same structures lay within 3% of these. In 19 walls a search three times as wide changed no energy by over 0.1%, and lowered no barrier by over 3.4 mJ/m² (7%). In short cells of 17 wurtzites and PbTiO₃ the RPA's wall energies lay 3 to 14% over r²SCAN's, and its barriers within 9%. In AgI, CuI and CuBr its energies were 25 to 290% higher, and its barriers up to 41%. In nine fluorites its energies lay within 3%, but for the Pbca wall's, which were about 10 mJ/m² (35 to 71%) lower, and its barriers were up to 54% higher. In longer cells GaN's values moved by under 1%, and the energy and barrier of PbTiO₃'s 90° wall by 1.5 and 11%.", "series": ["The 180° wall on (10-10), the X wall, in bulk LiNbO₃ that is strained across its polar axis, changing the biaxial strain"], "lab_check": "No measured barrier or binding energy was found, nor any directly measured wall energy, so those are unchecked. The main method met all three marks on walls' structure, which were set beforehand. Across LiNbO₃'s Y wall Nb's shift changes by 55.5 pm, against an imaged 55 (1% more), and goes from −90% to +90% in 4.8 Å, against 2.6 to 5.2 (arXiv:1807.06525). The Y wall is 11% lower than the X wall, and is the one that real domains favour (as quoted in arXiv:1611.02059).", "doubts": ["Some of these results are doubtful; see the notes after them."], "wall_energy_mJ_per_m2": {"r²SCAN+rVV10": 185.4, "r²SCAN": 189.8, "PBEsol": 154.2, "LDA": 125.8, "HSE06": 196.7}, "barrier_to_one_step_mJ_per_m2": {"r²SCAN+rVV10": 18.3, "r²SCAN": 19.2, "PBEsol": 15.2, "LDA": 13.1, "HSE06": 19.8}, "agreement": "The methods agree on the sign of the wall's energy, and span 36% of the largest value. The methods agree on the sign of the barrier, and span 34% of the largest value.", "frame": "The wall lies in the xy plane, with the domain A above it and B below, and a step moves it upwards, so that B grows. From the non-polar parent, A's cations are shifted against its anions towards +x, and B's towards −x, and at a 90° wall both towards +z as well. A row is a line of atoms along x.", "in_r²SCAN+rVV10": {"single_domain": {"lattice_Å": {"a": 5.219, "c": 13.682}, "tensile_stress_GPa": {"a": 4.4, "c": 0.0}, "change_of_polarisation_as_the_wall_passes_by_Berry_phases_µC_per_cm2": 158.5}, "expansion_across_the_wall_pm": -1, "offset_of_A's_Nb_lattice_from_B's_along_x_and_y_pm": [29, 0], "width_2ξ_of_a_tanh_profile_Å": 2.2, "largest_polar_shift_along_y_in_the_wall_Å": 0.0, "rows_across_the_wall": {"columns": "element, height above the wall (Å), shift along x (Å) from the middle of its 6 oxygens, or for Li of the triangle that it passes through", "rows": ["Nb -5.3 -0.266", "Li -5.3 -0.678", "Nb -3.8 -0.254", "Li -3.8 -0.672", "Nb -2.3 -0.205", "Li -2.3 -0.611", "Nb -0.8 -0.129", "Li -0.8 -0.555", "Nb 0.8 0.129", "Li 0.8 0.554", "Nb 2.3 0.205", "Li 2.3 0.610", "Nb 3.8 0.255", "Li 3.8 0.673", "Nb 5.3 0.269", "Li 5.3 0.676"]}, "bonds_and_charges": {"about": "An ion's neighbours are the counter-ions within 1.27 times the mean of its three shortest bonds.", "in_a_domain": {"Li": {"ions_by_number_of_neighbours": {"6": 2}, "shortest_mean_longest_bond_Å": [2.089, 2.173, 2.256], "least_and_most_Bader_charge": [0.91, 0.91]}, "Nb": {"ions_by_number_of_neighbours": {"6": 2}, "shortest_mean_longest_bond_Å": [1.883, 2.009, 2.135], "least_and_most_Bader_charge": [2.87, 2.87]}, "O": {"least_and_most_Bader_charge": [-1.26, -1.26]}}, "within_2.9_Å_of_the_wall": {"O": {"least_and_most_Bader_charge": [-1.31, -1.23]}, "Li": {"ions_by_number_of_neighbours": {"6": 8}, "shortest_mean_longest_bond_Å": [2.047, 2.197, 2.434], "least_and_most_Bader_charge": [0.91, 0.91]}, "Nb": {"ions_by_number_of_neighbours": {"6": 8}, "shortest_mean_longest_bond_Å": [1.884, 1.999, 2.121], "least_and_most_Bader_charge": [2.89, 2.9]}}, "the_same_at_the_top_of_the_step": {"O": {"least_and_most_Bader_charge": [-1.31, -1.23]}, "Li": {"ions_by_number_of_neighbours": {"4": 1, "5": 1, "6": 4}, "shortest_mean_longest_bond_Å": [2.008, 2.188, 2.56], "least_and_most_Bader_charge": [0.91, 0.91]}, "Nb": {"ions_by_number_of_neighbours": {"6": 6}, "shortest_mean_longest_bond_Å": [1.9, 1.995, 2.113], "least_and_most_Bader_charge": [2.89, 2.91]}}}, "step": {"wall's_area_in_the_cell_Å2": 71.4, "images'_energies_meV": [0, 8, 22, 41, 59, 72, 79, 81, 82, 81, 79, 71, 58, 40, 22, 7, 0], "share_of_the_step's_dipole_by_formal_charges": [0.0, 0.07, 0.12, 0.18, 0.24, 0.31, 0.37, 0.44, 0.51, 0.57, 0.64, 0.71, 0.77, 0.83, 0.89, 0.94, 1.0], "furthest_move": "Li, by 1.10 Å", "field_that_would_tilt_every_image_below_the_start_to_first_order_MV_per_cm": 2.3}}, "in_r²SCAN": {"lattice_Å": {"a": 5.24, "c": 13.735}, "tensile_stress_GPa": {"a": 4.2, "c": 0.0}, "change_of_polarisation_as_the_wall_passes_by_Berry_phases_µC_per_cm2": 160.5, "width_2ξ_Å": 2.2}, "in_PBEsol": {"lattice_Å": {"a": 5.236, "c": 13.671}, "tensile_stress_GPa": {"a": 4.0, "c": 0.0}, "change_of_polarisation_as_the_wall_passes_by_Berry_phases_µC_per_cm2": 153.6, "width_2ξ_Å": 2.2}, "band_edges": {"about": "On the k-mesh, with the potentials lined up in the middles of the domains.", "r²SCAN+rVV10": {"gap_of_a_single_domain_eV": 3.983, "gap_of_the_cell_with_walls_eV": 3.128, "shifts_of_its_valence_and_conduction_edges_eV": [0.19, -0.66]}, "HSE06": {"gap_of_a_single_domain_eV": 4.974, "gap_of_the_cell_with_walls_eV": 4.109, "shifts_of_its_valence_and_conduction_edges_eV": [0.18, -0.68]}}, "structure_in_r²SCAN+rVV10": {"about": "The atoms within 5.5 Å of the plane where the domains were joined, in Å.", "cell": [[13.682, 0.0, 0.0], [0.0, 5.219, 0.0], [4.583, 2.609, 25.598]], "atoms": ["Li 2.740 2.532 -5.267", "Li 9.580 2.533 -5.267", "Nb -0.274 2.525 -5.285", "Nb 6.567 2.541 -5.285", "O 3.419 0.561 -5.238", "O 10.259 4.505 -5.238", "O 7.976 0.954 -5.107", "O 1.135 4.112 -5.107", "O 7.975 3.496 -4.003", "O 1.135 1.570 -4.004", "Li 11.846 -0.059 -3.767", "Li 5.005 -0.094 -3.768", "Nb 8.859 -0.064 -3.791", "Nb 2.018 -0.089 -3.791", "O 12.514 3.160 -3.752", "O 5.673 1.905 -3.752", "O 3.422 3.566 -3.582", "O 10.263 1.500 -3.582", "O 3.397 0.891 -2.486", "O 10.237 4.175 -2.486", "Li 7.327 2.549 -2.216", "Li 0.486 2.516 -2.216", "Nb 4.320 2.516 -2.255", "Nb 11.161 2.550 -2.255", "O 7.966 0.566 -2.237", "O 1.125 4.500 -2.237", "O 12.499 0.912 -2.095", "O 5.658 4.154 -2.095", "O 12.533 3.449 -1.023", "O 5.693 1.617 -1.023", "Li 2.739 -0.058 -0.767", "Li 9.580 -0.095 -0.767", "Nb -0.206 -0.061 -0.788", "Nb 6.635 -0.092 -0.788", "O 3.310 3.168 -0.745", "O 10.151 1.898 -0.745", "O 7.874 3.614 -0.525", "O 1.033 1.452 -0.525", "O 7.833 1.004 0.523", "O 0.992 4.062 0.523", "Li 12.968 2.550 0.765", "Li 6.127 2.515 0.765", "Nb 9.073 2.517 0.787", "Nb 2.232 2.549 0.787", "O 12.397 0.558 0.742", "O 5.556 4.507 0.742", "O 3.175 0.840 1.019", "O 10.015 4.226 1.020", "O 3.208 3.522 2.092", "O 10.049 1.544 2.092", "Li 8.380 5.159 2.213", "Li 1.539 5.125 2.213", "Nb 4.546 5.160 2.253", "Nb 11.387 5.124 2.253", "O 7.743 3.176 2.235", "O 0.902 1.889 2.235", "O 12.311 3.499 2.486", "O 5.470 1.566 2.486", "O 12.285 0.956 3.579", "O 5.444 4.110 3.580", "Li 3.863 2.552 3.768", "Li 10.703 2.513 3.768", "Nb 13.690 2.518 3.790", "Nb 6.849 2.547 3.790", "O 3.194 0.553 3.748", "O 10.035 4.513 3.748", "O 7.733 0.888 4.000", "O 0.892 4.178 4.000", "O 7.729 3.567 5.105", "O 0.888 1.499 5.105", "Li 12.964 5.140 5.261", "Li 6.123 5.145 5.261", "Nb 9.143 5.152 5.281", "Nb 2.302 5.132 5.281", "O 12.291 3.167 5.241", "O 5.450 1.898 5.241"]}, "notes_on_the_results": {"doubts": ["In r²SCAN+rVV10: The cell's two walls aren't alike, so the energy rests on their mean, while the step is one's."]}, "run_times": ["r²SCAN+rVV10 relaxation of the unit cell in our DFT code, with starts or steps proposed by the learned potential PET-MAD, and its Berry phases, 2 runs (10 atoms): 75 to 77 s each on 8 vCPUs (AMD EPYC).", "r²SCAN+rVV10 relaxations and elastic bands of a clean wall in our DFT code, with starts or steps proposed by the learned potential PET-MAD (170 atoms): 1,543 s on 16 vCPUs (AMD EPYC).", "r²SCAN+rVV10 elastic band in our DFT code, repeated with more images, with starts or steps proposed by the learned potential PET-MAD (170 atoms): 5,855 s on 16 vCPUs (Intel Xeon).", "r²SCAN+rVV10 single points in our DFT code, with a search for lower electronic states (170 atoms): 2,165 s on 16 vCPUs (Intel Xeon).", "LDA relaxation of the unit cell in our DFT code, with starts or steps proposed by the learned potential PET-MAD, and its Berry phases, 2 runs (10 atoms): 43 to 54 s each on 8 vCPUs (AMD EPYC).", "LDA single points in our DFT code, with a search for lower electronic states (170 atoms): 370 s on 16 vCPUs (AMD EPYC).", "HSE06 relaxation of the unit cell in our DFT code, with starts or steps proposed by the learned potential PET-MAD, 2 runs (10 atoms): 138 to 139 s each on 8 vCPUs (AMD EPYC).", "HSE06 single points in our DFT code, with a search for lower electronic states (170 atoms): 245 s on one H100.", "r²SCAN relaxation of the unit cell in our DFT code, with starts or steps proposed by the learned potential PET-MAD, and its Berry phases, 2 runs (10 atoms): 76 to 94 s each on 8 vCPUs (AMD EPYC).", "r²SCAN relaxations and elastic bands of a clean wall in our DFT code, with starts or steps proposed by the learned potential PET-MAD (170 atoms): 1,483 s on 16 vCPUs (AMD EPYC).", "r²SCAN elastic band in our DFT code, repeated with more images, with starts or steps proposed by the learned potential PET-MAD (170 atoms): 4,723 s on 16 vCPUs (Intel Xeon).", "r²SCAN single points in our DFT code, with a search for lower electronic states (170 atoms): 3,137 s on 16 vCPUs (Intel Xeon).", "PBEsol relaxation of the unit cell in our DFT code, with starts or steps proposed by the learned potential PET-MAD, and its Berry phases, 2 runs (10 atoms): 50 to 75 s each on 8 vCPUs (AMD EPYC).", "PBEsol relaxations and elastic bands of a clean wall in our DFT code, with starts or steps proposed by the learned potential PET-MAD (170 atoms): 1,417 s on 16 vCPUs (AMD EPYC).", "PBEsol elastic band in our DFT code, repeated with more images, with starts or steps proposed by the learned potential PET-MAD (170 atoms): 2,464 s on 16 vCPUs (Intel Xeon).", "PBEsol single points in our DFT code, with a search for lower electronic states (170 atoms): 858 s on 16 vCPUs (Intel Xeon)."]}